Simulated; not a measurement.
{"defect": "W in place of Si", "place": "2.2 Å from the electrode's outer plane at interface 1", "stack": "amorphous SiO₂ between W(110) electrodes with 1.8 more O per nm²", "series": ["W in place of the oxide's cation, in a stack of amorphous SiO₂ between W(110) electrodes with 1.8 more O per nm², by its depth", "Impurities in place of the oxide's cation at interface 1, in a stack of amorphous SiO₂ between W(110) electrodes with 1.8 more O per nm², by the element", "W in place of the oxide's cation at the interface, for amorphous SiO₂ between electrodes, by the electrode"], "model": "The clean cell has 210 atoms and an area of 114 Å², with sides of 10.4 and 11.0 Å. It repeats the electrode and the oxide with no vacuum, so it's a shorted capacitor with two interfaces, whose outer planes of metal are 19.6 Å apart. The electrode is 5 atomic planes of bcc W(110). It has r²SCAN's lattice. The oxide has 2 O atoms beyond its formula for each interface. The learned potential PET-MAD melted the oxide and cooled it over 19 ps to its bulk's density, with springs that kept the electrode whole, the silica fully bonded and the layers from mixing. r²SCAN took the lowest of 2 such stacks, tried 28 local disturbances on it (none of the last round lowered it by over 0.06 eV), and relaxed its atoms and period. It is one model, and a real interface has many structures. A barrier comes from a straight line through the oxide's inner potentials, extended towards the metal, though in a glass they can bend. ", "method": "Plane-wave PAW DFT, with waves that fade out about a cutoff of 510 eV and end at 561, a shifted 2×2×1 k-mesh and 0.2 eV of Gaussian smearing, extrapolated to none. The meta-GGA r²SCAN relaxed all the atoms. The screened hybrid HSE06, the meta-GGA LAK and the GGA PBEsol are single points on its structures. Each functional's last run had a search for lower electronic states, and a free spin unless a note says otherwise. A hybrid gives the oxide the widest gap of these, and is the least suited to the metal. The learned potential PET-MAD relaxed 12 starts at this site. r²SCAN relaxed 3 of the resulting forms. Before r²SCAN's lowest form was chosen, another learned potential relaxed 64 distortions of the best so far, and r²SCAN relaxed 3 of the new forms that it gave. The lattice is the clean stack's. Every formation energy includes r²SCAN's step to a 4×4×1 mesh, which is +0.02 eV. The oxide's band edges are its bulk's in the same functional, lined up by the potential at its inner atoms. A glass's lie in the tails of its bands. The cell is neutral, so any charge on the defect comes from the electrodes, whose Fermi level sets it. Every value is for this cell's 8.8 × 10¹³ defects per cm², with no correction to a lone defect. Inside the oxide that density favours smaller charges, lowers a positive defect's levels and raises a negative one's. No value has vibrations or temperature.", "known_errors": "Against 10 measured barriers for electrons, in stacks with stoichiometric interfaces, HSE06 was 1.34 eV off on average (42% of their size), mostly too low. That failed our check, as it did no better between like cases than predicting no change. Against 8 measured barriers for electrons, in stacks with oxidised interfaces, HSE06 was 0.80 eV off on average (25% of their size), mostly too low. That failed our check, as it did no better between like cases than predicting no change. A defect's shift of the barrier had the measured sign in 9 of 9 cases in HSE06, as a median over sites, though 7 of those medians were under 0.1 eV. No formation energy or size of a shift was checked. Where this model's barriers differ from a real gate's, a defect inside the oxide can take another charge there, and its energy differs by about its charge times that. In r²SCAN, doubling the cell's area (at one k-point) lowered the formation energies of charged defects inside the oxide by 0.07 to 0.21 eV in HfO₂ (four cases, averaging 3.5% of their mean size) and by 0.4 to 0.5 eV in SiO₂ (three, 23%). It moved two in amorphous Al₂O₃ by −0.1 and +0.7 eV, the second of which had rebuilt the small cell's glass, and two at an interface by up to 0.06 eV. A harder search, from other random starts, agreed within 0.02 eV in 22 of 23 sampled cases, and lowered one O vacancy in a glass by 1.4 eV (23%). Both used only PET-MAD. Further starts from another learned potential lowered 5 of 50 cases by over 0.1 eV, by a median of 0.4 eV (19%) and up to 4.8, and the method says whether this case had those. No search annealed, so a lower form can still be missed, above all in a glass.", "notes": ["In r²SCAN O120 has left its site, 1.7 Å from the electrode's outer plane at interface 1, for a place 2.2 Å away and 2.1 Å from the electrode's outer plane at interface 1. So the values are of the defect together with that rearrangement.", "In r²SCAN the bonding also changed over 5 Å from the defect (W76–O95), which is particular to this model, and the bands' shifts include that dipole. Atoms there moved by up to 0.8 Å, so in another cell the energy could differ by half an eV or more.", "The barrier's shift is this form's, and not the defect's in general. In r²SCAN another form is 0.06 eV higher, and at this cell's density shifts it by +0.59 eV instead of +0.27.", "In HSE06, LAK and r²SCAN the program warned that some Bader basins are unstable, as they can be in a metal, so those atoms' charges are less sure."], "conventions": "A formation energy exchanges atoms with bcc W and Si. A solid element has its r²SCAN structure and no spin, and a hybrid's energy for a metal is a doubtful zero. Edges and peaks count from the Fermi level, and the near atoms' places from the defect, with z rising through the oxide from interface 1 to 2. The barrier runs from the Fermi level to the oxide's conduction edge. The bands' shift fades towards a far electrode because the two are shorted. The barrier's shift follows that of the bands back to the nearer interface, and a positive one raises the electrode's effective work function. A peak is one in the density of Kohn–Sham states on the oxide's atoms near the defect, between −5 and +2.8 eV, and isn't a charge transition level. An orbital of both spins that lay wholly on those atoms would count as two states.", "the_site_in_the_clean_stack_in_r²SCAN": [{"atom": "Si142", "bonds_angstrom": ["O 1.60", "O 1.61", "O 1.64", "O 1.64"], "bader_charge": 3.34}], "electron_barrier_of_the_clean_interface_eV": {"HSE06": 2.82, "LAK": 2.27, "r²SCAN": 2.51, "PBEsol": 2.14}, "agreement_of_the_functionals": {"formation_energy": "the same sign in all, with a spread of 0.59 eV, or 22% of its mean size", "shift_of_the_barrier": "the same sign in all, with a spread of 0.07 eV, or 25% of its mean size"}, "relaxed_structure": {"r²SCAN": {"bonds_angstrom": {"W211": {"O120": 1.85, "O138": 1.98, "O139": 2.0, "O83": 2.06, "W74": 2.65}}, "new_bonds_between_host_atoms_angstrom": {"W69–O120": 2.0, "W72–O189": 2.14, "W74–O83": 2.46}, "broken_bonds_angstrom": {"W73–O109": 3.08, "W73–O120": 3.43, "W74–O120": 3.85, "W76–O95": 3.16, "W80–O146": 2.79}, "largest_move_of_a_host_atom_angstrom": {"within 5 Å": 2.24, "beyond": 0.76}, "near_atoms_angstrom": {"W211": [0.0, 0.0, 0.0], "O120": [1.65, 0.82, -0.15], "O138": [-1.19, 1.58, 0.1], "O139": [0.61, -0.43, 1.86], "O83": [-0.76, -1.9, 0.18], "W74": [-0.94, -1.19, -2.17], "W69": [1.53, 0.89, -2.15], "W70": [-1.11, 1.59, -2.15], "Si163": [1.95, -0.34, 2.73], "W73": [1.68, -1.81, -2.35], "Si157": [-2.39, 2.25, 1.04], "O122": [-2.43, 1.32, 2.37], "Si107": [-1.58, -3.22, 0.72], "O104": [3.3, 0.01, 1.91], "O189": [2.59, -3.02, -0.98], "O109": [4.0, -0.85, -0.55], "W75": [-3.51, -0.46, -2.36]}}}, "other_minima_without_the_electronic_search": {"r²SCAN": [{"eV_higher": 0.06, "bonded_to": "four O and one W"}, {"eV_higher": 0.11, "bonded_to": "three O and two W"}, {"eV_higher": 0.18, "bonded_to": "four O and two W"}, {"eV_higher": 0.23, "bonded_to": "four O and one W"}]}, "electrons": {"HSE06": {"oxide_edges_nearest_the_defect_in_the_clean_stack_eV": {"valence": -4.65, "conduction": 2.82}, "those_edges_as_the_layer_of_defects_shifts_them_eV": {"valence": -4.38, "conduction": 3.09}, "peaks_that_it_adds_in_that_gap": [{"eV": -1.61, "state": "filled", "states_on_the_near_atoms": 0.7, "mostly_on": ["W211", "O189", "O83"]}, {"eV": 1.98, "state": "empty", "states_on_the_near_atoms": 1.6, "mostly_on": ["W211", "O120"]}], "bader_electrons_gained_by_the_electrode": -0.13, "bader_charges": {"W211": 1.91, "O120": -1.07, "O138": -1.46, "O139": -1.48, "O83": -1.48, "W74": 0.14}, "their_changes_from_the_clean_stack": {"O120": 0.41, "O138": 0.0, "O139": 0.2, "O83": 0.2, "W74": -0.15}, "spin_on_the_near_atoms_muB": 0.0, "shift_of_the_oxide's_bands_eV_by_distance_from_that_interface": {"4 Å": 0.27, "7 Å": 0.13, "10 Å": 0.19, "13 Å": 0.11, "16 Å": 0.05}}, "LAK": {"oxide_edges_nearest_the_defect_in_the_clean_stack_eV": {"valence": -3.95, "conduction": 2.27}, "those_edges_as_the_layer_of_defects_shifts_them_eV": {"valence": -3.7, "conduction": 2.52}, "peaks_that_it_adds_in_that_gap": [{"eV": -1.39, "state": "filled", "states_on_the_near_atoms": 0.7, "mostly_on": ["W211", "O189", "O83"]}, {"eV": 1.49, "state": "empty", "states_on_the_near_atoms": 1.9, "mostly_on": ["W211"]}], "bader_electrons_gained_by_the_electrode": -0.13, "bader_charges": {"W211": 1.91, "O120": -1.08, "O138": -1.47, "O139": -1.5, "O83": -1.5, "W74": 0.14}, "their_changes_from_the_clean_stack": {"O120": 0.42, "O138": 0.0, "O139": 0.2, "O83": 0.21, "W74": -0.14}, "spin_on_the_near_atoms_muB": 0.0, "shift_of_the_oxide's_bands_eV_by_distance_from_that_interface": {"4 Å": 0.26, "7 Å": 0.12, "10 Å": 0.18, "13 Å": 0.1, "16 Å": 0.05}}, "r²SCAN": {"oxide_edges_nearest_the_defect_in_the_clean_stack_eV": {"valence": -3.85, "conduction": 2.51}, "those_edges_as_the_layer_of_defects_shifts_them_eV": {"valence": -3.62, "conduction": 2.75}, "peaks_that_it_adds_in_that_gap": [{"eV": -1.29, "state": "filled", "states_on_the_near_atoms": 0.8, "mostly_on": ["W211", "O189", "O83"]}, {"eV": 1.48, "state": "empty", "states_on_the_near_atoms": 1.8, "mostly_on": ["W211", "O120"]}], "bader_electrons_gained_by_the_electrode": -0.1, "bader_charges": {"W211": 1.87, "O120": -1.04, "O138": -1.45, "O139": -1.47, "O83": -1.47, "W74": 0.14}, "their_changes_from_the_clean_stack": {"O120": 0.43, "O138": 0.0, "O139": 0.21, "O83": 0.22, "W74": -0.14}, "spin_on_the_near_atoms_muB": 0.0, "shift_of_the_oxide's_bands_eV_by_distance_from_that_interface": {"4 Å": 0.24, "7 Å": 0.11, "10 Å": 0.17, "13 Å": 0.1, "16 Å": 0.05}}, "PBEsol": {"oxide_edges_nearest_the_defect_in_the_clean_stack_eV": {"valence": -3.49, "conduction": 2.14}, "those_edges_as_the_layer_of_defects_shifts_them_eV": {"valence": -3.28, "conduction": 2.35}, "peaks_that_it_adds_in_that_gap": [{"eV": -1.19, "state": "filled", "states_on_the_near_atoms": 0.8, "mostly_on": ["W211", "O189", "O83"]}, {"eV": 1.03, "state": "empty", "states_on_the_near_atoms": 1.9, "mostly_on": ["W211"]}], "bader_electrons_gained_by_the_electrode": -0.07, "bader_charges": {"W211": 1.81, "O120": -0.99, "O138": -1.39, "O139": -1.41, "O83": -1.42, "W74": 0.12}, "their_changes_from_the_clean_stack": {"O120": 0.42, "O138": 0.0, "O139": 0.22, "O83": 0.23, "W74": -0.14}, "spin_on_the_near_atoms_muB": 0.0, "shift_of_the_oxide's_bands_eV_by_distance_from_that_interface": {"4 Å": 0.22, "7 Å": 0.09, "10 Å": 0.15, "13 Å": 0.09, "16 Å": 0.04}}}, "run_times": ["search of the defect's forms with the learned potential PET-MAD (210 atoms): 167 s on 16 vCPUs (Intel Xeon).", "relaxation with r²SCAN, 8 runs (210 atoms): 64 to 1,354 s each on 16 vCPUs (AMD EPYC, AMD EPYC 9755, AMD EPYC 9R45, Intel Xeon 6975P-C, Intel Xeon Platinum 8259CL).", "single point with r²SCAN, 4 runs (210 atoms): 213 to 646 s each on 32 vCPUs (AMD EPYC, AMD EPYC 9755, Intel Xeon).", "relaxations with a learned potential, and not DFT (210 atoms): 9 s on one shared H100.", "single point with HSE06 (210 atoms): 126 s on one H200.", "single point with HSE06 (210 atoms): 5,353 s on 60 vCPUs (Intel Xeon).", "single point with LAK, 2 runs (210 atoms): 445 to 2,399 s each on 32 vCPUs (AMD EPYC, Intel Xeon).", "single point with PBEsol, 2 runs (210 atoms): 182 to 434 s each on 32 vCPUs (AMD EPYC, AMD EPYC 9755)."]}